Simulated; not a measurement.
{"formula": "PbZrO3", "space_group": "R-3c", "property": "electric field gradients and quadrupole couplings", "method": {"name": "r²SCAN", "program": "dft", "known_error": "In our tests on 74 crystals, 83 quadrupole couplings of various elements lay typically 10% from the measured ones, and within 25% four times in five, though small ones can be far off."}, "notes": ["The gradients are for atoms at rest. Vzz is the tensor's principal value of largest size. A coupling is the size of eQVzz/h, for the isotope's tabulated quadrupole moment Q (Stone, IAEA, INDC(NDS)-0833, 2021).", "Spin–orbit coupling is left out, which can move the gradients at and beside Pb. In our tests it moved some heavy elements' by next to nothing, and Bi's in Bi₂Se₃ by over half.", "We haven't compared a gradient at Pb with measurement, so the known error doesn't cover it.", "The remaining notes are on the crystal's structure and ground state.", "The gap in r²SCAN is typically 20 to 30% too narrow, by our tests.", "With spin–orbit coupling a gap in r²SCAN is usually too narrow, so it needn't be nearer the real one than the gap without."], "caution": "The crystal's structure or ground state is in some doubt; see the notes after the results.", "values": {"sites": {"Pb": {"Vzz_1e21_V_per_m2": 16.1, "asymmetry": 0.0}, "Zr": {"Vzz_1e21_V_per_m2": 2.01, "asymmetry": 0.0, "isotope": "91Zr", "quadrupole_coupling_size_MHz": 8.57, "highest_NQR_line_MHz": 2.57}, "O": {"Vzz_1e21_V_per_m2": -2.06, "asymmetry": 0.19, "Vzz_axis": "at 12° to its shortest bond (to Zr)", "isotope": "17O", "quadrupole_coupling_size_MHz": 1.27, "highest_NQR_line_MHz": 0.379}}}, "structure": {"cell": {"a": 5.864, "c": 14.259}, "sites": [["Pb", "6a", 0, 0, 0.25], ["Zr", "6b", 0, 0, 0], ["O", "18e", 0.4346, 0, 0.25]], "relaxed_in": "r²SCAN", "starting_structure": "a calculated one from the Open Quantum Materials Database"}, "ground_state": {"method": "r²SCAN", "program": "dft", "energy_above_hull_meV_per_atom": 50, "magnetic_order": "none"}, "notes_on_the_results": {"notes": ["By Löwdin's projections, O's p orbital along the axis of Vzz holds 1.68 electrons, and the two across it 1.66 each on average. These counts move charge from anions to cations, so they compare only between sites with like neighbours, and to about 0.03 electron. In our tests an imbalance of under 0.2 electron followed the gradient poorly.", "The remaining notes are on the crystal's structure and ground state.", "Another structure of this formula, a measured one (COD 2003071) in space group Pbam, lies 16 meV per atom below the crystal."]}, "run_times": {"this_property": ["r²SCAN single point with electric field gradients (10 atoms, 7×7×7 k-mesh): 8 s on 4 vCPUs (AMD EPYC).", "r²SCAN single point (10 atoms, 7×7×7 k-mesh): 9 s on 4 vCPUs (AMD EPYC).", "Together these used 68 vCPU-seconds."]}}